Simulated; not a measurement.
{"material": "ZnO with Cd on 41.7% of the cation sites, stress-free", "series": ["ZnO with 20 X on cation sites, in a cell of 48 formula units, stress-free: the element X changes", "ZnO with n Cd on cation sites, in a cell of 48 formula units, stress-free: the number n changes"], "method": "Plane-wave PAW DFT in our DFT code, with static nuclei, in a neutral periodic cell of 48 formula units, Zn28Cd20O48. Structures were searched with the learned potential PET-MAD, which also proposed the steps, and relaxed on r²SCAN+rVV10's forces at the k-point (¼, ¼, ¼). Values in r²SCAN, PBEsol and LDA are each relaxed again in that functional, on its own lattice, and HSE06's are single points on the r²SCAN+rVV10 structures. Energies, gaps and charges are taken on four k-points that include Γ, after a search for lower electronic states, which also tries spin in the main method, and in the others if the gap is narrow. A gap is between the last filled and the first empty level there, a defect's included. The smooth cutoff is centred at 570 eV, or 510 eV in HSE06. The cell's size and c/a are free, and it keeps its hexagonal or cubic shape. The cations are in one fixed quasi-random arrangement. Coordinations are Hoppe's effective ones, with their weighted bond lengths. The layered structure is the wurtzite's own cell, relaxed with each column's mean buckling held at zero, so it needn't be a minimum. Rock salt and zinc blende have a quasi-random arrangement of their own. Two cells' levels are lined up by the mean electrostatic potential at their O atoms. There is no vibrational, surface or interface energy.", "known_errors": ["The checks against measurements give mean differences, for r²SCAN+rVV10 unless another method is named. Our marks were set beforehand. A value's is in brackets, and changes between compositions or stresses have to be within 50% of their size, with 80% going the right way.", "The lattice constant a, against AlScN and GaScN films: 0.8% off on 13 values (mark 1%); the changes are 31% off; 9 of 9 go the right way. This met our marks.", "The ratio c/a, against AlScN, AlBN, GaScN and ZnMgO films: 0.9% off on 20 values (mark 1.5%); the changes are 33% off; 12 of 12 go the right way. This met our marks.", "The HSE06 gap, against AlScN, AlBN, AlYN and ZnMgO films: 12% off on 13 values (mark 10%); the changes are 39% off; 7 of 8 go the right way. This missed our marks.", "The dopant's share past which rock salt is lower than wurtzite, against where it first appears in films: 33% off on 4 values (mark 25%). This missed our marks. It's 49% against 35 to 40% in AlScN, 37% against 58% in ZnMgO, and 19% against 30% in AlCrN.", "Other dopants weren't checked, nor the effects of vacancies or strain.", "VASP's r²SCAN+rVV10 differs by 1% on 7 energies (of 339 meV per formula unit on average).", "In undoped crystals, on 33 energies (of 350 meV per formula unit on average), the differences from the RPA are 3% for r²SCAN+rVV10, 5% for r²SCAN, 9% for PBEsol, 6% for LDA and 4% for HSE06.", "A doped cell's stress-free phases are searched twice, the second time harder. So a lower form may remain.", "Another quasi-random arrangement of the dopants changed 36 energies between phases by 5% on average, and 27 meV per formula unit at most."], "energy_over_the_wurtzite_phase_meV_per_formula_unit": {"layered hexagonal (held flat)": {"r²SCAN+rVV10": 73.1, "r²SCAN": 85.0, "PBEsol": 88.6, "LDA": 88.7, "HSE06": 103.9, "methods_agree_on_the_sign": "yes"}, "rock salt": {"r²SCAN+rVV10": 59.0, "r²SCAN": 115.2, "PBEsol": 134.8, "LDA": 122.1, "HSE06": 190.0, "methods_agree_on_the_sign": "yes"}, "zinc blende": {"r²SCAN+rVV10": 13.3, "r²SCAN": 13.6, "PBEsol": 10.1, "LDA": 8.9, "HSE06": 17.4, "methods_agree_on_the_sign": "yes"}}, "lowest_of_these": {"r²SCAN+rVV10": "wurtzite", "r²SCAN": "wurtzite", "PBEsol": "wurtzite", "LDA": "wurtzite", "HSE06": "wurtzite"}, "changes": {"from": "ZnO, stress-free", "the layered hexagonal (held flat) phase's energy over the wurtzite phase's, in meV per formula unit": {"r²SCAN+rVV10": -34.5, "r²SCAN": -33.8, "PBEsol": -33.1, "LDA": -35.7, "HSE06": -27.3, "methods_agree_on_the_sign": "yes"}, "the rock salt phase's energy over the wurtzite phase's, in meV per formula unit": {"r²SCAN+rVV10": -92.7, "r²SCAN": -90.7, "PBEsol": -89.4, "LDA": -94.6, "HSE06": -73.4, "methods_agree_on_the_sign": "yes"}, "the zinc blende phase's energy over the wurtzite phase's, in meV per formula unit": {"r²SCAN+rVV10": -4.1, "r²SCAN": -4.4, "PBEsol": -3.9, "LDA": -4.3, "HSE06": -5.5, "methods_agree_on_the_sign": "yes"}, "the wurtzite phase's gap, in eV": {"r²SCAN+rVV10": -0.67, "r²SCAN": -0.67, "PBEsol": -0.61, "LDA": -0.68, "HSE06": -0.86, "methods_agree_on_the_sign": "yes"}, "the wurtzite phase's last filled and first empty levels, in eV": {"HSE06": [-0.09, -0.95]}}, "phases": {"wurtzite": {"search": "PET-MAD relaxed 51 starts, of which 51 kept this phase, and r²SCAN+rVV10 refined 2.", "r²SCAN+rVV10": {"a_A": 3.38, "c_A": 5.392, "c_over_a": 1.595, "mean_u": 0.3827, "least_and_most_buckling_of_a_column_A": [0.48, 0.74], "volume_per_cation_site_A3": 26.67, "by_element": {"Zn": {"coordination": 4.0, "bond_A": 1.977, "bader_charge_e": 1.29}, "Cd": {"coordination": 4.0, "bond_A": 2.178, "bader_charge_e": 1.21}, "O": {"coordination": 3.7, "bond_A": 2.036, "bader_charge_e": -1.25}}}, "r²SCAN": {"a_A": 3.391, "c_A": 5.413}, "PBEsol": {"a_A": 3.379, "c_A": 5.415}, "LDA": {"a_A": 3.335, "c_A": 5.353}, "gap_eV": {"r²SCAN+rVV10": 0.54, "r²SCAN": 0.59, "PBEsol": 0.11, "LDA": 0.13, "HSE06": 1.71}}, "layered hexagonal (held flat)": {"r²SCAN+rVV10": {"a_A": 3.584, "c_A": 4.6, "c_over_a": 1.283, "mean_u": 0.5, "least_and_most_buckling_of_a_column_A": [0.0, 0.0], "volume_per_cation_site_A3": 25.59, "by_element": {"Zn": {"coordination": 4.2, "bond_A": 2.037, "bader_charge_e": 1.3}, "Cd": {"coordination": 4.7, "bond_A": 2.228, "bader_charge_e": 1.23}, "O": {"coordination": 4.3, "bond_A": 2.103, "bader_charge_e": -1.27}}}, "r²SCAN": {"a_A": 3.593, "c_A": 4.63}, "PBEsol": {"a_A": 3.583, "c_A": 4.629}, "LDA": {"a_A": 3.54, "c_A": 4.565}, "gap_eV": {"r²SCAN+rVV10": 0.66, "r²SCAN": 0.72, "PBEsol": 0.23, "LDA": 0.26, "HSE06": 1.76}, "last_filled_and_first_empty_levels'_shifts_from_the_wurtzite_phase_eV": {"HSE06": [-0.01, 0.03]}}, "rock salt": {"search": "PET-MAD relaxed 59 starts, of which 59 kept this phase, and r²SCAN+rVV10 refined 5.", "r²SCAN+rVV10": {"a_A": 4.459, "volume_per_cation_site_A3": 22.16, "by_element": {"Zn": {"coordination": 5.5, "bond_A": 2.14, "bader_charge_e": 1.31}, "Cd": {"coordination": 5.8, "bond_A": 2.297, "bader_charge_e": 1.26}, "O": {"coordination": 5.4, "bond_A": 2.193, "bader_charge_e": -1.29}}}, "r²SCAN": {"a_A": 4.478}, "PBEsol": {"a_A": 4.473}, "LDA": {"a_A": 4.418}, "gap_eV": {"r²SCAN+rVV10": 0.57, "r²SCAN": 0.58, "PBEsol": 0.02, "LDA": 0.08, "HSE06": 1.54}, "last_filled_and_first_empty_levels'_shifts_from_the_wurtzite_phase_eV": {"HSE06": [0.22, 0.04]}}, "zinc blende": {"search": "PET-MAD relaxed 51 starts, of which 51 kept this phase, and r²SCAN+rVV10 refined 2.", "r²SCAN+rVV10": {"a_A": 4.742, "volume_per_cation_site_A3": 26.65, "by_element": {"Zn": {"coordination": 4.0, "bond_A": 1.973, "bader_charge_e": 1.28}, "Cd": {"coordination": 4.0, "bond_A": 2.18, "bader_charge_e": 1.2}, "O": {"coordination": 3.7, "bond_A": 2.033, "bader_charge_e": -1.25}}}, "r²SCAN": {"a_A": 4.758}, "PBEsol": {"a_A": 4.749}, "LDA": {"a_A": 4.689}, "gap_eV": {"r²SCAN+rVV10": 0.44, "r²SCAN": 0.49, "PBEsol": 0.02, "LDA": 0.05, "HSE06": 1.61}, "last_filled_and_first_empty_levels'_shifts_from_the_wurtzite_phase_eV": {"HSE06": [0.0, -0.1]}}}, "r²SCAN+rVV10_structure_of_the_wurtzite_phase": {"cell_A": [[10.139, 0.0, 0.0], [0.0, 11.707, 0.0], [0.0, 0.0, 10.784]], "fractional_positions": {"Zn": "0.9966 0.0076 0.9947; 0.1618 0.2403 0.9941; 0.9909 0.0054 0.5059; 0.1560 0.2495 0.5057; 0.9940 0.1651 0.7509; 0.1543 0.4109 0.7466; 0.9986 0.6721 0.2628; 0.1601 0.9251 0.2507; 0.9918 0.4984 0.5105; 0.9923 0.6658 0.7408; 0.1581 0.9212 0.7495; 0.3321 0.1693 0.2582; 0.5065 0.4119 0.2572; 0.5082 0.2482 0.4959; 0.5061 0.7498 0.9923; 0.5068 0.9230 0.2525; 0.5069 0.9162 0.7484; 0.8341 0.2507 0.9843; 0.6777 0.0011 0.5054; 0.8350 0.2501 0.5132; 0.6739 0.1611 0.7413; 0.8328 0.4150 0.7459; 0.6654 0.4988 0.9948; 0.8409 0.9140 0.2602; 0.6769 0.4986 0.5050; 0.8343 0.7501 0.5037; 0.6768 0.6671 0.7527; 0.8381 0.9164 0.7408", "Cd": "0.9996 0.1605 0.2509; 0.1614 0.4091 0.2514; 0.9920 0.4930 0.9926; 0.1536 0.7599 0.0036; 0.1566 0.7585 0.4965; 0.3358 0.9950 0.0110; 0.5053 0.2494 0.0051; 0.3344 0.0066 0.4914; 0.3296 0.1618 0.7421; 0.5067 0.4145 0.7387; 0.3277 0.4939 0.0019; 0.3368 0.6742 0.2412; 0.3330 0.4902 0.4931; 0.5135 0.7554 0.5056; 0.3286 0.6713 0.7530; 0.6748 0.9981 0.9981; 0.6746 0.1648 0.2573; 0.8319 0.4197 0.2561; 0.8321 0.7539 0.0004; 0.6651 0.6672 0.2465", "O": "0.9958 0.9870 0.1785; 0.1784 0.2373 0.1774; 0.9934 0.1675 0.4535; 0.1437 0.4094 0.4532; 0.9981 0.0047 0.6884; 0.1482 0.2505 0.6878; 0.9967 0.1677 0.9361; 0.1621 0.3968 0.9302; 0.0011 0.5190 0.1929; 0.1521 0.7624 0.2090; 0.9843 0.6560 0.4452; 0.1465 0.9349 0.4321; 0.9953 0.5001 0.6952; 0.1473 0.7596 0.6997; 0.9971 0.6632 0.9208; 0.1540 0.9325 0.9308; 0.3345 0.0020 0.2179; 0.4918 0.2506 0.2084; 0.3298 0.1909 0.4432; 0.5232 0.4105 0.4426; 0.3339 0.9782 0.6942; 0.5144 0.2366 0.6781; 0.3253 0.1688 0.9428; 0.5092 0.4217 0.9382; 0.3469 0.4921 0.2079; 0.5049 0.7722 0.1761; 0.3359 0.6705 0.4461; 0.5203 0.9294 0.4343; 0.3152 0.4917 0.6976; 0.5171 0.7522 0.7066; 0.3385 0.6749 0.9589; 0.5033 0.9071 0.9303; 0.6773 0.9871 0.2001; 0.8367 0.2529 0.1669; 0.6756 0.1651 0.4596; 0.8347 0.4100 0.4580; 0.6710 0.9964 0.6903; 0.8345 0.2505 0.6960; 0.6782 0.1695 0.9239; 0.8143 0.4095 0.9285; 0.6533 0.4929 0.1780; 0.8464 0.7568 0.2019; 0.6844 0.6569 0.4476; 0.8362 0.9144 0.4462; 0.6841 0.5098 0.6870; 0.8328 0.7534 0.6885; 0.6591 0.6590 0.9374; 0.8510 0.9227 0.9213"}}, "run_times": ["one phase's search with PET-MAD, and its r²SCAN+rVV10 relaxations in our DFT code, 6 runs (96 atoms): 109 to 378 s each on 8 vCPUs (AMD EPYC, Intel Xeon).", "one route's r²SCAN+rVV10 relaxations and elastic bands in our DFT code, with starts and steps from PET-MAD (96 atoms): 1,165 s on 8 vCPUs (AMD EPYC 9755).", "r²SCAN+rVV10 single points in our DFT code, with a search for lower electronic states and Bader charges (96 atoms): 1,481 s on 8 vCPUs (AMD EPYC 9755).", "the phases, bands and saddle relaxed again in r²SCAN, in our DFT code, with steps from PET-MAD (96 atoms): 436 s on 8 vCPUs (AMD EPYC).", "r²SCAN single points in our DFT code, with a search for lower electronic states (96 atoms): 1,330 s on 8 vCPUs (Intel Xeon).", "the phases, bands and saddle relaxed again in PBEsol, in our DFT code, with steps from PET-MAD (96 atoms): 748 s on 8 vCPUs (Intel Xeon).", "PBEsol single points in our DFT code, with a search for lower electronic states (96 atoms): 1,192 s on 8 vCPUs (Intel Xeon).", "the phases, bands and saddle relaxed again in LDA, in our DFT code, with steps from PET-MAD (96 atoms): 564 s on 8 vCPUs (AMD EPYC).", "LDA single points in our DFT code, with a search for lower electronic states (96 atoms): 1,028 s on 8 vCPUs (Intel Xeon).", "HSE06 single points in our DFT code, with a search for lower electronic states (96 atoms): 9,037 s on 16 vCPUs (Intel Xeon)."]}